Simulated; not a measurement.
{"series": "Wet etching by water, with 3 further water molecules: M(OH)₃–M′H₃", "what_changes": "the elements M and M′", "about": "These values are gathered from the members' own records, and the series may have further members that aren't given here. A pair of members is compared in the methods that have both. The methods disagree on it if two put it in opposite orders, each by more than any stated margin, and it's otherwise too close to tell if one is within that margin. Signs are counted likewise. A percentage is null where the mean size is within the margin. Agreement between methods doesn't show that they're right.", "quantities": [{"quantity": "the free-energy barrier at 25 °C, in kJ/mol, as the largest rise from the separate reactants, their complex or an intermediate", "methods_and_checks": ["Each cluster is a free molecule, whose name gives the bond that breaks after a dash, or as atoms 1 and 2 of its SMILES, and one step's rate isn't a film's etch rate. The functionals' values are def2-TZVPD single points by PySCF 2.15.1, in SMD water unless another continuum is named, on B3LYP-D4's structures, which a learned potential proposed, and with B3LYP-D4's vibrations. Any CCSD(T) is Psi4 1.11's DLPNO, with MP2's correction to the basis limit and ωB97M-V's solvation. The separate reactants are the cluster alone, and the etchant with its waters, each at 1 mol/L but for water, which is pure. Every method's barrier is along the path whose top is the lowest found by ωB97M-V, though it may start from a minimum beside that path, and every method's highest free energy is on that same path, which needn't be the lowest by the other methods. These calculations missed their check against measurements. ωB97M-V's barriers are 13 kJ/mol (17%) off on average for molecules in water, and order 49 of 53 clearly different pairs rightly, but its differences are about as far off as the measured ones are large. Against films' etch rates it's 27 kJ/mol (30%) off for Si, Ge and their compounds, and 44 (54%) too low for metals' oxides. It orders only 24 of 35 clear pairs of films rightly, and wrongly makes nitride faster than silica in dilute HF, and Ge slower than Si in H₂O₂."], "members": [{"member": "Si(OH)₃–SiH₃", "note": "Associative.", "ωB97M-V": 97.6, "PBE0-D3(BJ)": 94.2, "r²SCAN-D4": 89.8, "LC-ωPBE-D3(BJ)": 112.4, "CCSD(T)": 111.8, "ωB97M-V in C-PCM": 103.9}, {"member": "Si(OH)₃–GeH₃", "note": "Associative.", "ωB97M-V": 79.6, "PBE0-D3(BJ)": 76.4, "r²SCAN-D4": 69.3, "LC-ωPBE-D3(BJ)": 94.4, "ωB97M-V in C-PCM": 84.5}, {"member": "Ge(OH)₃–SiH₃", "note": "Associative.", "ωB97M-V": 171.9, "PBE0-D3(BJ)": 162.8, "r²SCAN-D4": 159.8, "LC-ωPBE-D3(BJ)": 181.9, "ωB97M-V in C-PCM": 182.3}, {"member": "Ge(OH)₃–GeH₃", "note": "Associative.", "ωB97M-V": 160.3, "PBE0-D3(BJ)": 149.9, "r²SCAN-D4": 143.3, "LC-ωPBE-D3(BJ)": 169.7, "ωB97M-V in C-PCM": 162.9}, {"member": "Si(OH)₃–SnH₃", "note": "Associative.", "ωB97M-V": 59.0, "PBE0-D3(BJ)": 59.9, "r²SCAN-D4": 54.3, "ωB97M-V in C-PCM": 61.3}, {"member": "Ge(OH)₃–SnH₃", "note": "Associative.", "ωB97M-V": 136.9, "PBE0-D3(BJ)": 126.8, "r²SCAN-D4": 116.0, "LC-ωPBE-D3(BJ)": 141.1, "ωB97M-V in C-PCM": 135.1}]}, {"quantity": "the path's highest free energy above the separate reactants at 25 °C, in kJ/mol", "methods_and_checks": ["Each cluster is a free molecule, whose name gives the bond that breaks after a dash, or as atoms 1 and 2 of its SMILES, and one step's rate isn't a film's etch rate. The functionals' values are def2-TZVPD single points by PySCF 2.15.1, in SMD water unless another continuum is named, on B3LYP-D4's structures, which a learned potential proposed, and with B3LYP-D4's vibrations. Any CCSD(T) is Psi4 1.11's DLPNO, with MP2's correction to the basis limit and ωB97M-V's solvation. The separate reactants are the cluster alone, and the etchant with its waters, each at 1 mol/L but for water, which is pure. Every method's barrier is along the path whose top is the lowest found by ωB97M-V, though it may start from a minimum beside that path, and every method's highest free energy is on that same path, which needn't be the lowest by the other methods. These calculations missed their check against measurements. ωB97M-V's barriers are 13 kJ/mol (17%) off on average for molecules in water, and order 49 of 53 clearly different pairs rightly, but its differences are about as far off as the measured ones are large. Against films' etch rates it's 27 kJ/mol (30%) off for Si, Ge and their compounds, and 44 (54%) too low for metals' oxides. It orders only 24 of 35 clear pairs of films rightly, and wrongly makes nitride faster than silica in dilute HF, and Ge slower than Si in H₂O₂."], "members": [{"member": "Si(OH)₃–SiH₃", "ωB97M-V": 97.6, "PBE0-D3(BJ)": 94.2, "r²SCAN-D4": 89.8, "LC-ωPBE-D3(BJ)": 112.4, "CCSD(T)": 111.8, "ωB97M-V in C-PCM": 103.9}, {"member": "Si(OH)₃–GeH₃", "ωB97M-V": 79.6, "PBE0-D3(BJ)": 76.4, "r²SCAN-D4": 69.3, "LC-ωPBE-D3(BJ)": 94.4, "ωB97M-V in C-PCM": 84.5}, {"member": "Ge(OH)₃–SiH₃", "ωB97M-V": 171.9, "PBE0-D3(BJ)": 162.8, "r²SCAN-D4": 159.8, "LC-ωPBE-D3(BJ)": 181.9, "ωB97M-V in C-PCM": 182.3}, {"member": "Ge(OH)₃–GeH₃", "ωB97M-V": 160.3, "PBE0-D3(BJ)": 149.9, "r²SCAN-D4": 143.3, "LC-ωPBE-D3(BJ)": 169.7, "ωB97M-V in C-PCM": 162.9}, {"member": "Si(OH)₃–SnH₃", "ωB97M-V": 59.0, "PBE0-D3(BJ)": 59.9, "r²SCAN-D4": 54.3, "ωB97M-V in C-PCM": 61.3}, {"member": "Ge(OH)₃–SnH₃", "ωB97M-V": 136.9, "PBE0-D3(BJ)": 126.8, "r²SCAN-D4": 116.0, "LC-ωPBE-D3(BJ)": 141.1, "ωB97M-V in C-PCM": 135.1}]}, {"quantity": "the free energy of the whole reaction with the neutral reagent, between separate molecules with no explicit water at 25 °C, in kJ/mol", "methods_and_checks": ["Each cluster is a free molecule, whose name gives the bond that breaks after a dash, or as atoms 1 and 2 of its SMILES, and one step's rate isn't a film's etch rate. The functionals' values are def2-TZVPD single points by PySCF 2.15.1, in SMD water unless another continuum is named, on B3LYP-D4's structures, which a learned potential proposed, and with B3LYP-D4's vibrations. Any CCSD(T) is Psi4 1.11's DLPNO, with MP2's correction to the basis limit and ωB97M-V's solvation. The separate reactants are the cluster alone, and the etchant with its waters, each at 1 mol/L but for water, which is pure.", "Against eight measured equilibria, ωB97M-V's net reactions are 28 kJ/mol (109%) too favourable for the four in which HF replaces a borate's OH, and 6 (47%) off on average for the rest."], "members": [{"member": "Si(OH)₃–SiH₃", "ωB97M-V": -129.6, "PBE0-D3(BJ)": -109.9, "r²SCAN-D4": -124.5, "LC-ωPBE-D3(BJ)": -115.9, "CCSD(T)": -125.7, "ωB97M-V in C-PCM": -133.7}, {"member": "Si(OH)₃–GeH₃", "ωB97M-V": -111.5, "PBE0-D3(BJ)": -96.2, "r²SCAN-D4": -108.9, "LC-ωPBE-D3(BJ)": -103.1, "CCSD(T)": -108.7, "ωB97M-V in C-PCM": -115.7}, {"member": "Ge(OH)₃–SiH₃", "ωB97M-V": -31.9, "PBE0-D3(BJ)": -18.5, "r²SCAN-D4": -29.5, "LC-ωPBE-D3(BJ)": -26.4, "CCSD(T)": -27.9, "ωB97M-V in C-PCM": -35.8}, {"member": "Ge(OH)₃–GeH₃", "ωB97M-V": -9.5, "PBE0-D3(BJ)": 0.4, "r²SCAN-D4": -10.1, "LC-ωPBE-D3(BJ)": -8.6, "CCSD(T)": -6.6, "ωB97M-V in C-PCM": -18.8}, {"member": "Si(OH)₃–SnH₃", "ωB97M-V": -107.8, "PBE0-D3(BJ)": -91.9, "r²SCAN-D4": -105.2, "LC-ωPBE-D3(BJ)": -100.3, "CCSD(T)": -104.4, "ωB97M-V in C-PCM": -111.6}, {"member": "Ge(OH)₃–SnH₃", "ωB97M-V": 2.7, "PBE0-D3(BJ)": 12.8, "r²SCAN-D4": 2.5, "LC-ωPBE-D3(BJ)": 2.1, "CCSD(T)": 7.1, "ωB97M-V in C-PCM": -9.0}], "agreement": {"margin": 4.0, "all methods": {"on_each_member's_sign": {"agree": 4, "disagree": 1, "too_close_to_tell": 1}, "on_each_pair's_order": {"agree": 14, "disagree": 0, "too_close_to_tell": 1}}, "PBE0-D3(BJ) against ωB97M-V": {"on_each_member's_sign": {"agree": 4, "disagree": 0, "too_close_to_tell": 2}, "on_each_pair's_order": {"agree": 14, "disagree": 0, "too_close_to_tell": 1}, "mean_difference": 14.0, "mean_absolute_difference_as_percent_of_the_mean_size": 21.5, "mean_absolute_difference_in_changes_between_members_as_percent_of_their_mean_size": 6.5}, "r²SCAN-D4 against ωB97M-V": {"on_each_member's_sign": {"agree": 5, "disagree": 0, "too_close_to_tell": 1}, "on_each_pair's_order": {"agree": 14, "disagree": 0, "too_close_to_tell": 1}, "mean_difference": 1.98, "mean_absolute_difference_as_percent_of_the_mean_size": 3.4, "mean_absolute_difference_in_changes_between_members_as_percent_of_their_mean_size": 3.6}, "LC-ωPBE-D3(BJ) against ωB97M-V": {"on_each_member's_sign": {"agree": 5, "disagree": 0, "too_close_to_tell": 1}, "on_each_pair's_order": {"agree": 14, "disagree": 0, "too_close_to_tell": 1}, "mean_difference": 5.9, "mean_absolute_difference_as_percent_of_the_mean_size": 9.3, "mean_absolute_difference_in_changes_between_members_as_percent_of_their_mean_size": 9.2}, "CCSD(T) against ωB97M-V": {"on_each_member's_sign": {"agree": 5, "disagree": 0, "too_close_to_tell": 1}, "on_each_pair's_order": {"agree": 14, "disagree": 0, "too_close_to_tell": 1}, "mean_difference": 3.57, "mean_absolute_difference_as_percent_of_the_mean_size": 5.4, "mean_absolute_difference_in_changes_between_members_as_percent_of_their_mean_size": 1.1}, "ωB97M-V in C-PCM against ωB97M-V": {"on_each_member's_sign": {"agree": 5, "disagree": 0, "too_close_to_tell": 1}, "on_each_pair's_order": {"agree": 14, "disagree": 0, "too_close_to_tell": 1}, "mean_difference": -6.17, "mean_absolute_difference_as_percent_of_the_mean_size": 9.4, "mean_absolute_difference_in_changes_between_members_as_percent_of_their_mean_size": 5.3}}}]}